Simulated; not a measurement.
{"step": "cyclo[C(CH(CH3)2)CH2CH2CH(CH3)CH2CH2]* → cyclo[C(CH(CH3)2)CH2CH2CH(CH3)CH2CH]* + H*", "face": "Ru(10-15)", "about": "Part of a network of reactions for the thermal atomic layer deposition of Ru on itself. The slab was cut from the crystal at rev-vdW-DF2's lattice (a = 2.711, c = 4.276 Å), and is 7.2 Å thick, with its lowest 50% of atoms held. It has narrow (0001) terraces, between steps of both close-packed sorts. In rev-vdW-DF2's tests of this slab with Cl, CO and an adatom, a finer k-mesh than the energies' moved an energy of adsorption by up to 0.01 eV (0.6%), a wider cell (where the site was the same) by 0.01 eV (0.6%), and more held layers by 0.13 eV (7.0%), where the percentages are of those energies' mean size.", "method": "Plane-wave PAW DFT in our DFT code. rev-vdW-DF2 made the structures and vibrations, from starts that learned potentials proposed, and r²SCAN+rVV10, optB88-vdW and RPBE are single points on those structures. optB88-vdW is close kin to rev-vdW-DF2, so their agreement shows little, and RPBE has no dispersion, so it binds large fragments too weakly. A star marks what is adsorbed. Each fragment is alone in its cell on a clean face, where a film that grows is crowded and rough. Energies are electronic, with no zero-point energy unless they say so. The slab is Ru100, with its lowest 50 atoms held, in a cell of 1.69 nm² by 25 Å, with a dipole correction. Its k-mesh is 2×2 shifted for structures and 2×2 shifted for energies, which are extrapolated from a Gaussian smearing of 0.2 eV. Each energy had a search for lower electronic states. rev-vdW-DF2's also tested for a magnet, and the other methods have spin only where it found one. Wavenumbers are with the slab held still, so by the reduced mass the stretch of a bond to one of its atoms is too low, by up to about half where that atom is much the lighter. Reactants and products are each at their lowest found, and apart, from runs that aren't among those timed here. Atoms count as bonded within 1.22 times the sum of their covalent radii plus 0.1 Å, and hollows of different stacking aren't told apart.", "search": "The learned potential PET-MAD began 18 scans and 40 guesses with the bonds half made, and refined the lowest, which it also tried at 24 other places. Another learned potential climbed from 32 copies of the lowest tops. DFT tried 4 of the lowest paths, and a lower one may exist. Moves between sites and conformers are taken to be faster than the step. One calculator jumped between all these structures, which is the likely cause of any warning on its trajectory's energy.", "known_errors": ["Against 15 barriers of small molecules on Ru, Rh, Ir and NiAl, derived from measurements (three are those of functionals that match molecular beams, one of them RPBE), the mean absolute error was 0.41 eV (46% of the mean size) in rev-vdW-DF2, 0.50 (55%) in r²SCAN+rVV10, 0.35 (39%) in optB88-vdW and 0.16 (18%) in RPBE. On average rev-vdW-DF2 put the 7 from the gas 0.56 eV (77%) too low, the 5 splittings on the surface 0.29 eV (31%) too low and the 3 recombinations 0.28 eV (22%) too high. In rev-vdW-DF2, 29 differences between them of over 0.2 eV (0.87 on average) were 58% off, and 86% had the right sign. So rev-vdW-DF2 missed our pass mark (0.2 eV and 25%, with differences under 50% off and 85% right in sign). RPBE met it. Trends between faces are barely tested. No measured case had a halogen, a precursor or a large ligand, or was on Mo or a silicide.", "A random 162 steps were searched again on PET-MAD alone, about three times as hard and from another seed. In rev-vdW-DF2 its top was over 0.1 eV lower (about 14% of a typical barrier) in 24, and that much higher in 11. Only 10 of the lower ones were converged saddles that lead to the products, and those were at most 0.5 eV lower.", "As a test of the program alone, VASP made r²SCAN+rVV10 single points on the same structures for 1099 steps of smaller fragments without spin. Its barriers differed from our DFT code's by a mean 0.004 eV (0.6% of their mean size), and by at most 0.03."], "outcome": "The top is a saddle that was converged on DFT's forces, with a negative curvature along its mode. DFT relaxations from its two sides gave the structures before and after it. Those could stop at 0.05 eV/Å, so either may be a shelf and no true minimum.", "top_above_the_reactants_eV": {"rev-vdW-DF2": 0.04, "r²SCAN+rVV10": 0.01, "optB88-vdW": 0.13, "RPBE": 0.06, "range": "0.12 eV, of values near zero (0.12 eV without RPBE)"}, "reaction_energy_eV": {"rev-vdW-DF2": -0.71, "r²SCAN+rVV10": -0.75, "optB88-vdW": -0.69, "RPBE": -0.85, "range": "0.16 eV, 21% of their mean size (0.06 eV without RPBE)", "signs": "agree"}, "rates": {"about": "By transition-state theory, at kT/h over the highest in free energy of the top and the two sides, with no tunnelling, diffusion or count of equivalent paths. Where two fragments meet, a constant is per site, and is to be multiplied by both coverages. The adsorbate's atoms vibrate harmonically on a rigid slab, with imaginary modes and those under 50 cm⁻¹ raised to that, which understates the entropy of what is loosely bound.", "°C": [200, 300, 400], "forward": {"rev-vdW-DF2_zero_point_change_to_the_top_eV": -0.09, "rev-vdW-DF2_prefactor_over_the_top_at_300_°C_per_s": "6.2e+12", "log10_rate_constant_per_s": {"rev-vdW-DF2": [13.0, 13.1, 13.1], "r²SCAN+rVV10": [13.0, 13.1, 13.1], "optB88-vdW": [12.4, 12.5, 12.6], "RPBE": [13.0, 13.1, 13.1], "range": [0.6, 0.6, 0.5], "range_without_RPBE": [0.6, 0.6, 0.5]}}, "backward": {"rev-vdW-DF2_zero_point_change_to_the_top_eV": 0.0, "rev-vdW-DF2_prefactor_over_the_top_at_300_°C_per_s": "2.3e+12", "log10_rate_constant_per_s": {"rev-vdW-DF2": [4.1, 5.6, 6.7], "r²SCAN+rVV10": [3.6, 5.2, 6.4], "optB88-vdW": [3.6, 5.1, 6.2], "RPBE": [2.5, 4.3, 5.5], "range": [1.6, 1.3, 1.2], "range_without_RPBE": [0.5, 0.5, 0.5]}}}, "in_rev-vdW-DF2": {"apart": {"cyclo[C(CH(CH3)2)CH2CH2CH(CH3)CH2CH2]*": "C to 1 Ru (×2); H to 1 Ru", "cyclo[C(CH(CH3)2)CH2CH2CH(CH3)CH2CH]*": "C to 2 Ru; C to 1 Ru", "H*": "H to 2 Ru"}, "along_the_path": {"before": {"eV_against_the_top_on_the_structures_mesh": -0.02, "parting_C24–H25_Å": 1.25, "bonded": "H to 1 Ru (×3); C to 1 Ru (×2)"}, "top": {"eV_against_the_top_on_the_structures_mesh": 0.0, "parting_C24–H25_Å": 1.43, "bonded": "H to 1 Ru (×3); C to 1 Ru (×2)"}, "after": {"eV_against_the_top_on_the_structures_mesh": -0.23, "parting_C24–H25_Å": 2.1, "bonded": "H to 1 Ru (×2); C to 1 Ru (×2); H to 2 Ru"}}, "at_the_top": {"bonds_to_the_slab_Å": {"H6–Ru(s)": [1.96], "H9–Ru(s)": [1.94], "C13–Ru(s)": [2.17], "C24–Ru(s)": [2.27], "H25–Ru(s)": [1.75]}, "own_bonds_Å": {"C1–C5": 1.52, "C5–H6": 1.16, "C5–C7": 1.55, "C7–H9": 1.15, "C7–C10": 1.53, "C10–C13": 1.52, "C13–C14": 1.53, "C14–C16": 1.52, "C14–C20": 1.54, "C13–C24": 1.47, "C5–C27": 1.53, "C24–C27": 1.52}, "bader_charge_e": -0.12, "bader_charges_e": {"C1": 0.02, "C5": 0.01, "C7": -0.02, "C10": 0.05, "C13": -0.11, "C14": 0.07, "C16": 0.01, "C20": 0.02, "C24": -0.11, "C27": 0.05}, "work_function_eV": {"clean": 4.87, "with_it": 4.05}, "d_band_centre_of_the_bonded_atoms_when_clean_eV": -1.33, "largest_move_of_a_slab_atom_Å": 0.1, "wavenumbers_cm-1": "609i 45 57 62 100 111 125 166 184 214 230 241 254 255 276 308 346 405 425 457 487 510 584 593 692 735 752 842 852 880 890 899 932 953 968 992 1022 1043 1068 1075 1083 1113 1123 1139 1149 1166 1201 1210 1219 1230 1247 1266 1300 1316 1341 1348 1361 1361 1405 1411 1415 1420 1429 1434 1439 1444 1445 1524 1604 2241 2383 2489 2858 2862 2890 2916 2932 2933 2936 2960 2970 2971 2983 2997 3002 3008 3012", "structure_Å": "C1 0.00 0.00 2.75; H2 -0.91 -0.53 2.42; H3 0.87 -0.62 2.46; H4 -0.02 0.08 3.85; C5 0.09 1.39 2.12; H6 -0.06 1.17 0.99; C7 1.41 2.11 2.46; H8 1.90 1.57 3.28; H9 2.23 2.01 1.66; C10 1.29 3.59 2.83; H11 1.07 3.65 3.92; H12 2.28 4.07 2.71; C13 0.23 4.38 2.08; C14 0.09 5.84 2.54; H15 -0.63 6.36 1.83; C16 1.40 6.62 2.51; H17 1.22 7.70 2.62; H18 1.95 6.46 1.56; H19 2.07 6.31 3.33; C20 -0.59 5.96 3.92; H21 -1.56 5.46 3.93; H22 -0.75 7.02 4.16; H23 0.04 5.53 4.71; C24 -1.02 3.66 1.85; H25 -1.37 3.36 0.50; H26 -1.94 4.25 1.99; C27 -1.13 2.25 2.43; H28 -2.04 1.75 2.05; H29 -1.24 2.34 3.53; Ru(s) 1.47 1.73 -0.09; Ru(s) 0.10 4.13 -0.06"}}, "notes": ["Whatever has over nine atoms other than H is in a wider cell than the rest. Each energy is taken against its own cell's clean slab."], "run_times": ["a search for a fragment's poses with the learned potential PET-MAD (129 atoms): 1,308 s on 16 vCPUs (Intel Xeon).", "a search for a step's saddles with the learned potential PET-MAD (129 atoms): 1,269 s on 16 vCPUs (Intel Xeon).", "rev-vdW-DF2 search for a saddle and its ends in our DFT code, with the learned potential PET-MAD choosing the steps, 2 runs (129 atoms): 1,887 to 3,002 s each on 16 vCPUs (Intel Xeon).", "rev-vdW-DF2 relaxation of a slab in our DFT code (100 atoms): 60 s on 16 vCPUs (AMD EPYC).", "rev-vdW-DF2 single point on a slab in our DFT code, with a search for lower electronic states, 3 runs (100 to 129 atoms): 44 to 750 s each on 16 vCPUs (AMD EPYC, Intel Xeon).", "r²SCAN+rVV10 single point on a slab in our DFT code, with a search for lower electronic states, 2 runs (100 to 129 atoms): 226 to 856 s each on 16 vCPUs (AMD EPYC, Intel Xeon).", "optB88-vdW single point on a slab in our DFT code, with a search for lower electronic states, 2 runs (100 to 129 atoms): 54 to 132 s each on 16 vCPUs (AMD EPYC, Intel Xeon).", "RPBE single point on a slab in our DFT code, with a search for lower electronic states, 2 runs (100 to 129 atoms): 59 to 69 s each on 16 vCPUs (AMD EPYC, Intel Xeon).", "searches for saddles and their ends with a learned potential, and not DFT (129 atoms): 21 s on one shared H100.", "rev-vdW-DF2 force constants of an adsorbate by finite differences in our DFT code, 5 runs (129 atoms): 1,254 to 3,922 s each on 16 vCPUs (AMD EPYC, Intel Xeon)."]}